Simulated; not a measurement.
{"formula": "Ag3P11", "space_group": "Cm", "property": "phonon spectrum", "method": {"name": "harmonic phonons by finite displacements in r²SCAN", "program": "The DFT code for the forces and phonopy 4.13 for the interpolation, with our own scripts for the force constants and sums", "known_error": "In our tests of r²SCAN on insulators without moments, the highest optical frequency at Γ, without any longitudinal shift, was typically 1.3% from the measured one (91 crystals) and the entropy at 298 K 1.2% (62), with nine in ten within about 6 and 4%, but one soft polar mode was 30% too low."}, "notes": ["The force constants are from frozen waves at 6 distinct wavevectors, on a superlattice that is at least 13 Å across.", "The LO–TO splitting is from Born charges and ε∞ found by perturbation theory with r²SCAN.", "The sums over the modes are given whether or not the crystal survives to each temperature, and leave out anharmonicity and thermal expansion.", "An instability between the calculated wavevectors could be missed, as could a weak one to a uniform strain.", "The Debye temperature is that of a Debye spectrum with the same mean frequency, and can lie far from the usual one, which rests on the sound waves.", "The dispersion's lines are in the reciprocal axes of the conventional cell, and run from Γ up to the wave that doubles the primitive cell. A point with * is interpolated, which is least sure for the lowest branches, and can make a real mode imaginary. At ζ = 0 the longitudinal modes have their shift for that direction.", "Wavevectors q are in the reciprocal axes of the conventional cell."], "structure": {"cell": {"a": 13.049, "b": 7.587, "c": 6.637, "beta": 118.92}, "sites": [["Ag", "2a", 0, 0, 0], ["Ag", "2a", 0.2921, 0, 0.0269], ["Ag", "2a", 0.589, 0, 0.7982], ["P", "2a", 0.0832, 0, 0.7245], ["P", "2a", 0.4917, 0, 0.0485], ["P", "2a", 0.8104, 0, 0.0399], ["P", "4b", 0.0209, 0.2443, 0.5272], ["P", "4b", 0.0802, 0.2713, 0.2622], ["P", "4b", 0.2627, 0.3507, 0.498], ["P", "4b", 0.3333, 0.2775, 0.2676]], "relaxed_in": "r²SCAN", "starting_structure": "a measured one from the Crystallography Open Database"}, "values": {"has_imaginary_modes": false, "highest_frequency_cm-1": 485, "optical_frequencies_at_gamma_cm-1": [52, 55, 70, 80, 80, 87, 97, 99, 115, 127, 130, 158, 167, 201, 201, 242, 245, 256, 260, 265, 281, 285, 298, 353, 364, 388, 390, 394, 402, 411, 428, 428, 432, 439, 442, 442, 460, 465, 482], "frequencies_at_zone_boundary_cm-1": {"q = (1/2, 1/2, 0)": [42, 48, 62, 69, 72, 76, 84, 88, 89, 113, 117, 119, 128, 144, 153, 169, 182, 209, 244, 248, 253, 267, 271, 278, 284, 298, 338, 350, 375, 391, 395, 400, 412, 424, 430, 432, 436, 440, 452, 459, 470, 476], "q = (0, 0, 1/2)": [43, 51, 55, 67, 72, 75, 81, 87, 89, 96, 102, 118, 122, 127, 163, 182, 200, 217, 241, 244, 256, 256, 267, 278, 288, 295, 345, 353, 381, 383, 400, 400, 411, 427, 429, 435, 439, 440, 442, 462, 465, 485], "q = (1/2, 1/2, 1/2)": [44, 48, 62, 66, 75, 77, 81, 86, 90, 106, 115, 122, 133, 151, 156, 174, 180, 214, 241, 246, 256, 264, 272, 275, 285, 295, 338, 351, 376, 393, 396, 400, 412, 423, 431, 435, 437, 440, 452, 461, 467, 476], "q = (1, 0, 1/2)": [44, 48, 49, 67, 67, 67, 69, 81, 85, 92, 122, 125, 134, 144, 146, 158, 189, 207, 228, 247, 251, 263, 268, 279, 286, 298, 340, 357, 382, 402, 407, 413, 413, 426, 430, 431, 437, 443, 446, 459, 470, 476], "q = (1, 0, 0)": [46, 48, 50, 57, 70, 72, 80, 89, 93, 105, 113, 127, 138, 142, 152, 163, 194, 209, 228, 250, 263, 264, 268, 277, 288, 302, 333, 350, 374, 391, 400, 410, 411, 425, 428, 430, 434, 442, 447, 457, 473, 483]}, "dispersion_cm-1": {"(ζ, 0, 0)": {"ζ = 0": [0, 0, 0, 52, 55, 70, 80, 80, 87, 97, 99, 115, 127, 130, 158, 167, 201, 201, 242, 246, 256, 261, 265, 281, 286, 298, 353, 364, 388, 390, 394, 402, 411, 428, 428, 432, 439, 442, 443, 460, 465, 482], "ζ = 1/2*": [37, 37, 48, 55, 70, 73, 78, 80, 94, 102, 114, 123, 131, 133, 154, 158, 182, 213, 230, 248, 262, 263, 267, 278, 290, 299, 347, 354, 382, 390, 401, 402, 411, 427, 428, 432, 438, 442, 444, 461, 472, 477], "ζ = 1": [46, 48, 50, 57, 70, 72, 80, 89, 93, 105, 113, 127, 138, 142, 152, 163, 194, 209, 228, 250, 263, 264, 268, 277, 288, 302, 333, 350, 374, 391, 400, 410, 411, 425, 428, 430, 434, 442, 447, 457, 473, 483]}, "(0, ζ, 0)": {"ζ = 0": [0, 0, 0, 52, 55, 70, 80, 80, 87, 97, 99, 116, 127, 130, 158, 167, 201, 202, 242, 245, 256, 260, 267, 281, 285, 298, 353, 363, 388, 390, 394, 402, 411, 428, 428, 433, 439, 443, 443, 460, 465, 482], "ζ = 1/2*": [45, 46, 60, 64, 71, 80, 84, 86, 88, 111, 120, 121, 124, 128, 156, 174, 199, 206, 243, 248, 257, 265, 270, 278, 282, 298, 339, 350, 374, 392, 395, 400, 411, 424, 432, 432, 434, 441, 451, 459, 467, 481], "ζ = 1": [46, 48, 50, 57, 70, 72, 80, 89, 93, 105, 113, 127, 138, 142, 152, 163, 194, 209, 228, 250, 263, 264, 268, 277, 288, 302, 333, 350, 374, 391, 400, 410, 411, 425, 428, 430, 434, 442, 447, 457, 473, 483]}, "(0, 0, ζ)": {"ζ = 0": [0, 0, 0, 52, 55, 70, 80, 80, 87, 97, 99, 115, 128, 130, 158, 167, 201, 201, 242, 245, 256, 260, 265, 281, 285, 298, 353, 363, 388, 390, 394, 402, 411, 428, 428, 432, 439, 442, 443, 460, 465, 482], "ζ = 1/4*": [34, 38, 48, 58, 71, 71, 79, 82, 86, 97, 97, 117, 126, 128, 160, 174, 201, 209, 243, 244, 256, 257, 266, 279, 287, 297, 353, 355, 384, 386, 397, 401, 411, 427, 429, 433, 439, 441, 442, 461, 465, 483], "ζ = 1/2": [43, 51, 55, 67, 72, 75, 81, 87, 89, 96, 102, 118, 122, 127, 163, 182, 200, 217, 241, 244, 256, 256, 267, 278, 288, 295, 345, 353, 381, 383, 400, 400, 411, 427, 429, 435, 439, 440, 442, 462, 465, 485]}}, "density_of_states": {"bin_width_cm-1": 25, "percent_of_modes": [0, 5, 8, 9, 6, 5, 4, 2, 3, 5, 7, 7, 0, 2, 3, 6, 6, 12, 6, 2]}, "mean_frequency_cm-1": 256, "mean_frequency_by_element_cm-1": {"Ag": 83, "P": 304}, "debye_temperature_of_the_mean_frequency_K": 492, "widest_gap_cm-1": 31, "branch_groups": [{"branches": 18, "range_cm-1": [0, 220], "kinetic_energy_percent": {"P": 52, "Ag": 48}}, {"branches": 8, "range_cm-1": [228, 302], "kinetic_energy_percent": {"P": 97}}, {"branches": 2, "range_cm-1": [333, 364], "kinetic_energy_percent": {"P": 99}}, {"branches": 5, "range_cm-1": [372, 414], "kinetic_energy_percent": {"P": 100}}, {"branches": 9, "range_cm-1": [423, 485], "kinetic_energy_percent": {"P": 100}}], "zero_point_energy_meV_per_atom": 47.7, "vibrational_free_energy_meV_per_atom": {"50 K": 47, "100 K": 44, "200 K": 29, "298 K": 5, "600 K": -107, "1000 K": -314}, "vibrational_entropy_J_per_K_mol_atoms": {"50 K": 3.3, "100 K": 9.0, "200 K": 19.2, "298 K": 27.2, "600 K": 43.2, "1000 K": 55.6}, "isochoric_heat_capacity_J_per_K_mol_atoms": {"50 K": 5.6, "100 K": 11.1, "200 K": 18.3, "298 K": 21.4, "600 K": 23.9, "1000 K": 24.6}, "isochoric_specific_heat_at_298_K_J_per_g_K": 0.451, "mean_on_site_force_constant_N_per_m": {"Ag": 56, "P": 197}, "rms_displacement_along_one_axis_at_298_K_Å": {"Ag": 0.126, "P": 0.09}, "rms_displacement_along_one_axis_at_0_K_Å": {"Ag": 0.047, "P": 0.049}, "rms_displacement_by_axis_at_298_K_Å": {"Ag": {"a": 0.129, "b": 0.113, "c": 0.132}, "P": {"a": 0.084, "b": 0.092, "c": 0.092}}}, "ground_state": {"method": "r²SCAN", "program": "dft", "energy_above_hull_meV_per_atom": 0, "magnetic_order": "none"}, "notes_on_the_results": {"notes": ["The optical frequencies at Γ are without the shift of the longitudinal modes, which takes none above the highest.", "The zone's boundary is listed only where a wave doubles the cell. The softest mode there has 89% of its kinetic energy on Ag and 11% on P. Ag moves furthest.", "The remaining notes are on the crystal's structure and ground state.", "At its size, the gap in r²SCAN is typically 20 to 40% too narrow, by our tests, and can be under half the real one."]}, "run_times": {"this_property": ["r²SCAN single point, 205 runs: from 16 s (14 atoms, 240 k-points) to 1.9 min (28 atoms, 120 k-points) on 16 vCPUs, summing to 2.6 h.", "r²SCAN DFPT permittivity and Born charges with their ground state (14 atoms, 75 k-points, further k-points of its own for the field's response): 61 s on 16 vCPUs (AMD EPYC).", "phonopy, phonon spectrum and thermal properties from given force constants (14 atoms): 3 s on 4 vCPUs (AMD EPYC).", "phonopy, phonon density of states from given force constants (14 atoms): 2 s on 4 vCPUs (AMD EPYC).", "phonopy, phonon dispersion from given force constants (14 atoms): 1 s on 4 vCPUs (AMD EPYC).", "Together these used 41 vCPU-hours."]}}